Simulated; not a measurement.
{"formula": "Ca2ZnSi2", "space_group": "C2/m", "property": "electric field gradients and quadrupole couplings", "method": {"name": "r²SCAN", "program": "dft", "known_error": "In our tests on 74 crystals, none a known magnet or with a U, 83 quadrupole couplings lay typically 10% from the measured ones, but small ones can be far off, and in four salts with nearly degenerate d orbitals Fe's Mössbauer splittings were mostly 1.6 to 3 times too large."}, "notes": ["The gradients are for atoms at rest. Vzz is the tensor's principal value of largest size. A coupling is the size of eQVzz/h, for the isotope's tabulated quadrupole moment Q (Stone, IAEA, INDC(NDS)-0833, 2021). A site's number counts its element's sites in the structure's order.", "The gradients are those of the magnetic state, whose order, uneven filling of the orbitals or slight distortion can give a site a gradient or an asymmetry that the structure's symmetry forbids. Where it makes a site's atoms differ, the largest is given. An NQR line leaves out the hyperfine field of that order, which would split it."], "caution": "Some of these results are doubtful; see the notes after them.", "values": {"sites": {"Ca1": {"Vzz_1e21_V_per_m2": -1.59, "asymmetry": 0.03, "isotope": "43Ca", "quadrupole_coupling_size_MHz": 1.57, "highest_NQR_line_MHz": 0.335}, "Ca2": {"Vzz_1e21_V_per_m2": 0.64, "asymmetry": 0.32, "isotope": "43Ca", "quadrupole_coupling_size_MHz": 0.629, "highest_NQR_line_MHz": 0.133}, "Zn": {"Vzz_1e21_V_per_m2": 7.07, "asymmetry": 0.05, "Vzz_axis": "at 90° to its shortest bond (to Si)", "isotope": "67Zn", "quadrupole_coupling_size_MHz": 20.9, "highest_NQR_line_MHz": 6.26}, "Si1": {"Vzz_1e21_V_per_m2": 0.56, "asymmetry": 0.32}, "Si2": {"Vzz_1e21_V_per_m2": 2.88, "asymmetry": 0.0}}}, "structure": {"cell": {"a": 10.98, "b": 4.251, "c": 10.58, "beta": 116.2}, "sites": [["Ca", "4i", 0.1043, 0, 0.4053], ["Ca", "4i", 0.2879, 0, 0.846], ["Zn", "4i", 0.4378, 0, 0.1842], ["Si", "4i", 0.0382, 0, 0.9126], ["Si", "4i", 0.3915, 0, 0.3929]], "relaxed_in": "r²SCAN", "starting_structure": "a calculated one from the Alexandria database"}, "ground_state": {"method": "r²SCAN", "program": "dft", "energy_above_hull_meV_per_atom": 57, "magnetic_order": "ferromagnetic"}, "notes_on_the_results": {"notes": ["At Ca1, Ca2, Si1 and Si2, a coarser mesh of k-points may change the gradient by up to a quarter, or by 0.04 × 10²¹ V/m² where it is small.", "The remaining notes are on the crystal's structure and ground state.", "DFT often gives a metal weak moments that the real one lacks, so this one's may not be real."]}, "run_times": {"this_property": ["r²SCAN single point with electric field gradients, 2 runs (10 atoms, spin-polarised): 52 s (960 k-points) and 1.7 min (1,920 k-points) on 16 vCPUs (AMD EPYC)."]}}